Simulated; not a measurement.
{"formula": "TaZn", "space_group": "P4/mmm", "property": "Bader charges", "method": {"name": "r²SCAN, with Bader's analysis of the density", "program": "our DFT code", "known_error": "In our tests on over 100 crystals, our DFT code's and VASP's mean charges of an element differed by 0.01 e in the median, and by about 0.3 e at most, in perchlorates, where our DFT code's match a calculation with all the electrons."}, "notes": ["Sites are numbered by element in the order of the structure's list, and are given only where an element's atoms differ by 0.05 e or more.", "A Bader charge is not an oxidation state: in a salt it's usually smaller, and in an alloy it also counts how the atoms share the space.", "Our own script averages the atoms' charges, and gives any maximum of the density on a bond between two like atoms of a non-metal or metalloid to those atoms.", "Electrons between the atoms, as in an electride, count as an atom's unless the density has a maximum there.", "The values leave out spin–orbit coupling."], "structure": {"cell": {"a": 3.939, "c": 8.235}, "sites": [["Ta", "2e", 0, 0.5, 0.5], ["Ta", "2g", 0, 0, 0.2356], ["Zn", "2f", 0, 0.5, 0], ["Zn", "2h", 0.5, 0.5, 0.2464]], "relaxed_in": "r²SCAN", "starting_structure": "a calculated one from the Open Quantum Materials Database"}, "values": {"mean_charges_e": {"Ta": 0.37, "Zn": -0.37}, "charges_of_unlike_sites_e": {"Ta1": 0.24, "Ta2": 0.5, "Zn1": -0.31, "Zn2": -0.44}, "mean_basin_volumes_Å3": {"Ta": 17.0, "Zn": 14.9}}, "ground_state": {"method": "r²SCAN", "program": "our DFT code", "energy_above_hull_meV_per_atom": 100, "magnetic_order": "none"}, "run_times": {"this_property": ["Our DFT code, r²SCAN single point with Bader charges (8 atoms, 648 k-points): 31 s on 4 vCPUs (AMD EPYC)."]}}